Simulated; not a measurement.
{"formula": "Cu2CdSiTe4", "space_group": "I-42m", "property": "Pockels effect", "method": {"name": "r²SCAN perturbation theory for χ⁽²⁾, the Raman tensors and the Born charges, and r²SCAN+rVV10 finite displacements for the vibrations at Γ, in a clamped cell at 0 K and at low optical frequency", "program": "The DFT code, with our own scripts for combining those by Veithen, Gonze and Ghosez's formula", "known_error": "The error of these figures isn't known, since our tests against measurement counted no such run."}, "notes": ["The values leave out spin–orbit coupling.", "The remaining notes are on the crystal's structure and ground state.", "r²SCAN+rVV10 puts Cu's and Ag's filled d levels too high, so such a compound's gap is typically 0.6 to 1.1 eV too narrow, and can close.", "With spin–orbit coupling a gap in r²SCAN+rVV10 is usually too narrow, so it needn't be nearer the real one than the gap without."], "caution": "Some of these results are doubtful; see the notes after them.", "values": {"largest_r_pm_per_V": null, "largest_n3r_pm_per_V": null, "largest_n3r_over_the_permittivity_along_the_field_pm_per_V": null}, "structure": {"cell": {"a": 6.117, "c": 11.784}, "sites": [["Cu", "4d", 0, 0.5, 0.25], ["Cd", "2a", 0, 0, 0], ["Si", "2b", 0, 0, 0.5], ["Te", "8i", 0.2299, 0.2299, 0.3651]], "relaxed_in": "r²SCAN+rVV10", "starting_structure": "a calculated one from the Materials Project"}, "ground_state": {"method": "r²SCAN+rVV10", "program": "dft", "energy_above_hull_meV_per_atom": 6, "magnetic_order": "none"}, "notes_on_the_results": {"notes": ["This run failed a check, so its figures are only in these notes, as calculated, and aren't given as values. The program's own bound on the numerical error of its third-order response, in r²SCAN, stayed over a quarter of the largest entry on the meshes that were tried. The response to a field didn't converge with the k-points. The DFT code puts the error of ε∞ at 0.65.", "The electrons' response keeps r²SCAN's own gap, which is about 0.8 eV on its k-mesh, though a mesh can miss the band edges. The cell is clamped, as above its acoustic resonances, so the part that a piezoelectric strain adds is left out.", "r in pm/V, with its electrons' and its ions' parts in brackets, and x, y and z along a, b and c: r₆₃ = +6.47 (+6.58, −0.11), r₄₁ = +6.22 (+6.21, 0.00), and symmetry gives the rest.", "The largest coefficient for any polarisation of the light and direction of the field is 7.28 pm/V, for light polarised at θ = 56° from z and φ = 45° from x, and a field at θ = 52° from z and φ = 45° from x. The clamped permittivity along that field is 12.5.", "Of that coefficient, taken as positive, the electrons give +7.32 pm/V and the ions −0.04. The ions' largest parts come from the vibrations at 177 cm⁻¹ (+0.36 pm/V, with its kinetic energy 59% on Cu and 41% on Te), 83 cm⁻¹ (−0.27 pm/V, with 65% on Te and 27% on Cu) and 136 cm⁻¹ (−0.26 pm/V, with 46% on Cd, 30% on Te and 23% on Cu).", "The electrons' refractive index n at low frequency is 3.247 for light polarised across c and 3.342 along it. A field E changes the refractive index n by −n³rE/2.", "The product n³r reaches 256 pm/V, for about the same light and field as r.", "The ratio of n³r to the clamped permittivity along the field reaches 20.5 pm/V, for about the same light and field as r.", "The k-points, the basis and the real-space grids leave an error of up to about 114% of the largest entry of χ⁽²⁾ or of the Raman tensors. That is the program's own bound, whose part from the k-points was 2 to 25 times the true error in our tests. Where copper's 3d shell is filled, it lies too high in r²SCAN, which tends to make the gap far too narrow, so the electrons' response may be several times too large."]}, "run_times": {"this_property": ["r²SCAN DFPT Raman tensors and χ⁽²⁾ with their ground state, 3 runs (8 atoms): from 42 min (4×4×4 k-mesh, 288-point k-mesh for the field's response in a reduced basis) to 2.3 h (7×7×7 k-mesh, 1,200-point k-mesh for the field's response in a reduced basis) on 16 vCPUs (AMD EPYC), summing to 4.5 h.", "r²SCAN+rVV10 finite-difference Γ-point phonons with their ground state (8 atoms, 200 k-points): 5.6 min on 16 vCPUs (AMD EPYC).", "r²SCAN DFPT permittivity and Born charges with their ground state (8 atoms, 200 k-points, 800-point k-mesh for the field's response in a reduced basis): 5.6 min on 16 vCPUs (AMD EPYC).", "r²SCAN DFPT permittivity and Born charges with their ground state (8 atoms, 800 k-points, 1,920-point k-mesh for the field's response in a reduced basis): 10 min on 32 vCPUs (AMD EPYC).", "Together these used 81 vCPU-hours."]}}